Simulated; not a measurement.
{"formula": "CaMgSi2O6", "space_group": "C2/c", "property": "band gap", "method": {"name": "HSE06, without phonons or spin–orbit coupling, but for the values that name the coupling", "program": "dft"}, "values": {"band_gap_eV": 6.5, "gap_type": "direct", "valence_top_at": "Γ", "conduction_bottom_at": "Γ", "least_direct_gap_eV": 6.5, "band_gap_with_spin_orbit_eV": 6.5}, "structure": {"cell": {"a": 10.012, "b": 9.699, "c": 5.505, "beta": 110.84}, "sites": [["Ca", "4e", 0, 0.107, 0.25], ["Mg", "4e", 0, 0.7601, 0.25], ["Si", "8f", 0.1996, 0.417, 0.1987], ["O", "8f", 0.1143, 0.2751, 0.1114], ["O", "8f", 0.1272, 0.096, 0.6861], ["O", "8f", 0.1547, 0.4882, 0.4315]], "relaxed_in": "r²SCAN", "starting_structure": "a calculated one from the Materials Project"}, "ground_state": {"method": "r²SCAN", "program": "dft", "energy_above_hull_meV_per_atom": 80, "band_gap_eV": 5.37, "magnetic_order": "none"}, "notes_on_the_results": {"notes": ["Spin–orbit coupling doesn't change the gap in r²SCAN on this structure, and so is taken not to change HSE06's.", "The remaining notes are on the crystal's structure and ground state.", "The crystal lies 80 meV per atom above another structure of this formula, a measured one (COD 1000007) in space group C2/c too but with its atoms arranged differently."], "on_the_method": {"known_error": "In our tests on 19 crystals other than halides to which it gave over 6 eV, HSE06 missed the measured gap, mostly an edge of absorption, by 0.65 eV on average, and was usually too narrow."}}, "run_times": {"this_property": ["HSE06 single point with band energies (20 atoms, 24 k-points, bands at 4 k-points): 18 s on 16 vCPUs (AMD EPYC).", "r²SCAN+SOC single point with band energies (20 atoms, 36 k-points, with a search for the band edges over many further k-points): 12 s on 16 vCPUs (AMD EPYC).", "Together these used 8.0 vCPU-minutes.", "Of these, the runs added for a study of the band edges with spin–orbit coupling (methods run: r²SCAN+SOC) used 3.2 vCPU-minutes.", "A calculation may also rest on runs that weren't added for it."]}}